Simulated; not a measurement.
{"formula": "MnGa2O4", "space_group": "C2/m", "property": "magnetic ground state among collinear orders", "method": {"name": "r²SCAN+U (U = 1.7 eV on Mn)", "program": "dft", "known_error": "On oxides and halides with a U in our tests, it told rightly whether a magnet has a net moment or is an antiferromagnet in 158 of 184, missed measured ordered moments by 0.3 μB on average, and gave an order to 10 of 11 that really have none. Its competing phases and elements may have used any of our builds. Put on one zero, their energies agreed within 0.13 meV per atom in nine of ten, but about one magnetic run in fifty ended in another state."}, "notes": ["The moments are spins alone, and a site's is that within a sphere whose radius is about 0.4 of its atom's shortest bond.", "In our tests on oxides of divalent Mn or Ni, the gap in r²SCAN with a U was mostly too narrow, by up to 1.8 eV."], "caution": "Some of these results are doubtful; see the notes after them.", "structure": {"cell": {"a": 11.183, "b": 2.985, "c": 5.005, "beta": 115.3}, "sites": [["Mn", "2a", 0, 0, 0], ["Ga", "4i", 0.2809, 0, 0.286], ["O", "4i", 0.1422, 0, 0.4578], ["O", "4i", 0.3522, 0, 0.0039]], "relaxed_in": "r²SCAN+U (U = 1.7 eV on Mn)", "starting_structure": "a calculated one from the Alexandria database"}, "values": {"magnetic_order": "antiferromagnetic", "kind_of_order_is_decided_in_this_method": true, "net_moment_μB_per_formula_unit": 0.0, "site_moments_μB": {"Mn": [4.24, -4.24]}, "list_of_orders": [{"order": "the ground state's order (spins opposed in all of the Mn–Mn pairs at 3.00 Å, none at 5.00 Å, half at 5.78 Å and all at 5.83 Å)", "energy_meV_per_magnetic_atom": -32}, {"order": "spins opposed in all of the Mn–Mn pairs at 3.00 Å, all at 5.00 Å, half at 5.78 Å and none at 5.83 Å", "energy_meV_per_magnetic_atom": -32}, {"order": "spins opposed in half of the Mn–Mn pairs at 3.00 Å, none at 5.00 Å, 1/4 at 5.78 Å and half at 5.83 Å", "energy_meV_per_magnetic_atom": -17.9}, {"order": "spins opposed in none of the Mn–Mn pairs at 3.00 Å, none at 5.00 Å, all at 5.78 Å and none at 5.83 Å", "energy_meV_per_magnetic_atom": -6.6}, {"order": "parallel spins", "energy_meV_per_magnetic_atom": 0}]}, "ground_state": {"method": "r²SCAN+U", "program": "dft", "energy_above_hull_meV_per_atom": 97}, "notes_on_the_results": {"notes": ["By their coarse meshes of k-points, the list's energies can be several meV off.", "The crystal lies 97 meV per atom above another structure of this formula, one built by analogy with a form of CoGa₂O₄, in space group Fd-3m.", "Spins are opposed in all of the Mn–Mn pairs at 2.98 Å. The spins form alternating (110) layers, 2.9 Å apart.", "This is the lowest state found from seven collinear starts. The list's distances and energies, per Mn, are from rougher runs with fewer k-points, on the structure relaxed from parallel spins. With the two compared states relaxed and with the full k-points, this state lies 33 meV per Mn below parallel spins. The list leaves out further states, from −4.4 up."]}}